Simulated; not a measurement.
{"title": "A matched pair for the selective deposition of HfO₂: HfCp(NMe₂)₃, with no inhibitor, on TaN(100) and on SiO₂", "precursor": "HfCp(NMe₂)₃ [(cyclopentadienyl)tris(dimethylamido)hafnium]", "series": ["Selective deposition: HfCp(NMe₂)₃ [(cyclopentadienyl)tris(dimethylamido)hafnium], with no inhibitor, on two surfaces. The first is each member in turn, and the second is amorphous SiO₂ with 4.1 OH per nm²", "Selective deposition: each precursor, with no inhibitor, on two surfaces. The first is bare cubic TaN(100), distorted, and the second is amorphous SiO₂ with 4.1 OH per nm²"], "method": "Plane-wave PAW DFT, on periodic slabs. Learned potentials quenched any glass and proposed the poses and paths, and r²SCAN+rVV10 refined the lowest, so it gives the structures, bond lengths and charges. The other functionals' energies are single points on those structures, with hybrids only where the slab has a gap. A lower pose or path may exist, and only a few sorts of first reaction were searched.", "known_errors": "Such calculations failed our test of whether they predict a measured selectivity. A kinetic rule, which we fixed beforehand, turned their energies into a call of growth on one surface, on the other, or with no selectivity. It was right for 22 of 50 published cases (44%), where always saying “no selectivity” is right for 25. Of the 25 selective cases it got 6 and had 3 backwards, and it called 9 of the other 25 selective. Where all the functionals agreed it was right for 19 of 38. On 24 further cases it got 11, as does that same guess. This tests the slabs, the energies and that rule together, and says nothing of any one energy's accuracy. The simpler comparisons of rates that are given here weren't tested themselves, and neither they nor the methods' agreement should be read as a forecast of whether or where a film grows. Each surface is one small, ideal patch, which is taken to stay as it is. A rate is that of the most reactive site that was found, however scarce, so a face with few such sites can seem as reactive as one with many. Steps, grain boundaries, dirt, later reactions, the precursor's decomposition in the gas and the growth of nuclei are left out, so a ratio of first steps' rates isn't a film's selectivity. This method's transition states missed our check against measurements: r²SCAN+rVV10 put 18 of 19, mostly of small molecules on silicon and metals, lower against the gas than experiments do, and was off by 0.38 eV on average (76% of their mean size, or 3.7 decades in a rate at 250 °C), and rev-vdW-DF2 by 0.30 eV (59%). A second check judged r²SCAN+rVV10's mean errors by pass marks that we fixed beforehand. Its measurements are mostly of small molecules, and its desorptions mostly of weakly bound ones, near 200 K. The 55 free-energy barriers to desorption from metals were 22% off, mostly too high, which passes, but is no better than guessing one value for all (rev-vdW-DF2 was 30% off, mostly too low, and misses). Without Au and Ag r²SCAN+rVV10's error is 32%, which would miss. The 31 on bare oxides and graphite were 18% off, which passes (rev-vdW-DF2 was 29% off, and misses). The 20 prefactors of desorption were 1.5 decades off, mostly too high, which only just passes, but is no better than guessing one value for all. The 16 free-energy barriers to a first reaction on metals were 26% off, mostly too low, which misses (rev-vdW-DF2 was 26% off, mostly too low, and misses). The 14 free-energy barriers to a layer's decomposition on metals were 51% off, mostly too high, which misses, and is no better than guessing one value for all (rev-vdW-DF2 was 50% off, and misses). The worst was four times too high, in a perfect layer that left its fragments no free site, and 3 more layers gave no value. The 10 chances that a precursor reacts at a collision were 4.2 decades off, too high in 8, which misses, and is no better than guessing one value for all (rev-vdW-DF2 was 4.0 decades off, too high in 8, and misses). About half of those references are our estimates from the dose that saturates a face, whereas the calculation is for its best site. The 12 chances that H₂ or CH₄ reacts at a collision with a metal were 1.6 decades off, too high in 12, which passes (rev-vdW-DF2 was 1.0 decades off, too high in 10, and passes). The 43 full layers' densities were 27% off, which misses. On metals the outcome was right for 42 of 43 molecules that react on heating, and 18 of 27 that leave whole, which misses. Another 5 of its slowest cases hadn't ended. No rate was checked for a precursor of Mo, Ru or Hf, on a native oxide, or for any precursor on a layer. The TaN(100) slab isn't in its lowest form. The values here count from the slab as it was prepared, unless they say otherwise. We didn't test whether a state has taken a lower form. Our TaN(100) has only three planes, which may be too few. The SiO₂ slab isn't in its lowest form. The values here count from the slab as it was prepared, unless they say otherwise.", "definitions": "Energies are electronic ones, in eV, with no zero-point term. A binding energy, a top and a reaction energy count from the surface and the molecule apart, and are negative where they lie lower. A reaction's top is its highest saddle, or what stands in for one, and its products may lie higher still. Its barrier is that top above the whole molecule's bound state, as it's given. No barrier was searched between that state and the gas or a path's start, so the desorption barrier is taken as the binding's size. A reaction's values are those of the site where its path was followed, and its product may lie lower at another. A table of the fastest reaction's rates takes each method's own fastest at each temperature. A star marks what is bound to the surface, and ·H a molecule or ligand that has taken up a hydrogen.", "rates": {"about": "Rates are by transition-state theory, from each named method's energies on r²SCAN+rVV10's structures, with a value for each temperature. The spread is the range of the methods' logarithms. rev-vdW-DF2 and optB88-vdW are close kin, so their agreement shows little. Gases are ideal, with their translation, rigid rotation, symmetry number and spin. Calculated vibrations are r²SCAN+rVV10's harmonic ones, of the whole molecule and of the surface's light atoms that it engages. A small imaginary one counts as real, and any under 50 cm⁻¹ is raised to that. Estimated vibrations come from a rule of ours, which turns a gas's rigid motions into soft vibrations and is fitted to calculated ones, so their prefactors are only typical ones. On 919 calculated states, most of them outside that fit, it misses the free energy's thermal part by 12% on average (about 13-fold in a rate at 280 °C), and by far more with bulky ligands, so it's shifted to match a like calculated state where there is one. Every site is taken to cover 0.2 nm², to match the calculated one, to ignore its neighbours and to trap each molecule that strikes it while it's empty. Desorption follows from that by detailed balance. “At once” marks a constant over kT/h, about 10¹³ s⁻¹, where this theory fails and no spread is given. A reaction's rate is how fast an unreacted site is converted for good, if that were its only reaction. A product can fall back until its by-product leaves, or until a further step uses it up, which is assumed to take a second. Only the time that a site spends unreacted is counted, so a rate can exceed that step's. An H atom that splits off an arriving molecule on a metal is assumed not to return. The rate includes the wait for a molecule, so it can't exceed the collisions, and methods that all reach that limit may still differ on the barrier. Tunnelling, other conformers and a weakly bound molecule's free gliding are left out, so the spread isn't the whole error. These are single steps on an ideal face, and not rates of growth.", "celsius": [150, 250, 350], "pressures_Pa": {"precursor": 10}}, "surfaces": {"TaN(100)": {"is": "bare cubic TaN(100), distorted", "note": "Real cubic TaN has vacancies. This perfect, thin slab distorts, which lifts one top N in four and lowers the energy by about 0.17 eV for each top Ta. That pattern is this cell's, not a measured one, and an adsorbate can change it.", "work_function_eV": {"r²SCAN+rVV10": 3.34}}, "SiO₂": {"is": "amorphous SiO₂ with 4.1 OH per nm²", "note": "This is one patch of 1.5 nm² of one glass, whose sites differ from each other and from other patches'. It has strained small rings, and hollows about 5 Å deep.", "slab's_band_edges_from_the_vacuum_eV": {"r²SCAN+rVV10": {"highest_filled": -8.15, "lowest_empty": -1.93}, "HSE06-D3(BJ)": {"highest_filled": -9.09, "lowest_empty": -1.75}}}}, "precursor_on_the_clean_surfaces": {"TaN(100)": {"cell": "1.54 nm², 96 atoms before the gas, 3×3 k-points and 510 eV", "doubts": ["Some of these results are doubtful; see the notes after them."], "whole_molecule": {"held_by": "1 bond between its Hf and the face's N and 3 bonds between its N and the face's Ta", "shortest_distances_Å": {"its Hf to the face's N": 2.05, "its N to the face's Ta": 2.21}, "its_most_stretched_bond": "Hf–N, by 18%", "bader_charge_of_the_bound_molecule_e": -0.31, "binding_energy_eV": {"r²SCAN+rVV10": -3.82, "rev-vdW-DF2": -2.84, "optB88-vdW": -3.21, "spread": "0.98 eV (26%)"}, "vibrations": "calculated", "desorption": {"log10_prefactor_per_second_at_250_C": 23.6, "log10_rate_constant_per_second": {"r²SCAN+rVV10": [-20.4, -12.0, -6.3], "rev-vdW-DF2": [-8.7, -2.5, 1.6], "optB88-vdW": [-13.1, -6.1, -1.3], "spread": [11.7, 9.5, 7.9]}}}, "fastest_reaction_by_r²SCAN+rVV10_at_250_C": {"equation": "HfCp(NMe₂)₃ → Hf(C₅H₅)(NMe₂)₂* + NMe₂*", "sort": "scission of its Hf–NMe₂ bond", "lengths_at_its_top_Å": {"Hf–N, parting": 3.86}, "bader_charge_of_the_gas's_atoms_at_its_end_e": -0.37, "barrier_eV": {"r²SCAN+rVV10": 0.59, "rev-vdW-DF2": 0.56, "optB88-vdW": 0.53, "spread": "0.06 eV (10%)"}, "reaction_energy_eV": {"r²SCAN+rVV10": -4.27, "rev-vdW-DF2": -3.33, "optB88-vdW": -3.71, "spread": "0.94 eV (22%)"}, "vibrations": "calculated", "log10_prefactor_per_second_at_250_C": 13.3}, "log10_rate_of_the_fastest_reaction_per_site_per_second": {"r²SCAN+rVV10": [4.1, 4.1, 4.0], "rev-vdW-DF2": [4.1, 4.1, 4.0], "optB88-vdW": [4.1, 4.1, 4.0], "spread": [0.0, 0.0, 0.0]}, "other_reactions": [{"equation": "HfCp(NMe₂)₃ → C₁₁H₂₂HfN₃* + H*, by C–H scission, on the face's metal atoms", "r²SCAN+rVV10": {"reaction_energy_eV": -4.4}}], "notes_on_the_results": {"doubts": ["The face has rearranged under the bound molecule, in that 2 of its Ta–N bonds parted. The binding includes that, and no barrier to it was searched for.", "The single point of the bound molecule has a force of 0.13 eV/Å, where the run that made its structure had 0.03. That run had no spin, and the single point has moments."]}}, "SiO₂": {"cell": "1.45 nm², 101 atoms before the gas, 1×1 k-points and 540 eV", "doubts": ["Some of these results are doubtful; see the notes after them."], "whole_molecule": {"held_by": "1 hydrogen bond between its N and the face's H", "shortest_distances_Å": {"its N to the face's H": 1.6}, "its_most_stretched_bond": "Hf–N, by 5%", "bader_charge_of_the_bound_molecule_e": 0.15, "binding_energy_eV": {"r²SCAN+rVV10": -1.3, "rev-vdW-DF2": -1.15, "optB88-vdW": -1.51, "HSE06-D3(BJ)": -1.37, "ωB97M-V": -1.32, "spread": "0.36 eV (28%)"}, "vibrations": "calculated", "desorption": {"log10_prefactor_per_second_at_250_C": 20.6, "log10_rate_constant_per_second": {"r²SCAN+rVV10": [6.2, 9.0, 10.9], "rev-vdW-DF2": [8.0, 10.4, 12.0], "optB88-vdW": [3.7, 6.9, 9.1], "HSE06-D3(BJ)": [5.4, 8.3, 10.3], "ωB97M-V": [6.0, 8.8, 10.7], "spread": [4.3, 3.5, 2.9]}}}, "fastest_reaction_by_r²SCAN+rVV10_at_250_C": {"equation": "O–H* + HfCp(NMe₂)₃ → O–Hf(C₅H₅)(NMe₂)₂* + HNMe₂", "sort": "exchange of its NMe₂ with the face's O–H", "lengths_at_its_top_Å": {"O–H, parting": 1.85, "H–N, forming": 1.02, "Hf–O, forming": 2.92}, "barrier_eV": "Its top lies below the bound state that is given.", "reaction_energy_with_the_by_product_in_the_gas_eV": {"r²SCAN+rVV10": -1.74, "rev-vdW-DF2": -1.66, "optB88-vdW": -1.95, "HSE06-D3(BJ)": -1.9, "ωB97M-V": -1.85, "spread": "0.29 eV (17%)"}, "desorption_barrier_of_the_by_product_eV": {"r²SCAN+rVV10": 0.58, "rev-vdW-DF2": 0.46, "optB88-vdW": 0.57, "HSE06-D3(BJ)": 0.44, "ωB97M-V": 0.62, "spread": "0.18 eV (31%)"}, "vibrations": "calculated"}, "log10_rate_of_the_fastest_reaction_per_site_per_second": {"r²SCAN+rVV10": [4.1, 4.1, 4.0], "rev-vdW-DF2": [4.1, 4.1, 4.0], "optB88-vdW": [4.1, 4.1, 4.0], "HSE06-D3(BJ)": [4.1, 4.1, 4.0], "ωB97M-V": [4.1, 4.1, 4.0], "spread": [0.0, 0.0, 0.0]}, "other_reactions": [{"equation": "O–H* + HfCp(NMe₂)₃ → O–Hf(NMe₂)₃* + CpH", "doubts": ["Some of these results are doubtful; see the notes after them."], "r²SCAN+rVV10": {"reaction_energy_with_the_by_product_in_the_gas_eV": -0.67}, "notes_on_the_results": {"doubts": ["Another proposed path, which might be lower, came to nothing in DFT."]}}], "notes_on_the_results": {"doubts": ["One of its paths starts from a minimum at about -1.8 eV in r²SCAN+rVV10, which lies below the bound molecule but wasn't counted as whole. A molecule that settles there is held more firmly, and may face higher barriers, than is given."]}}}, "comparison": {"about": "These are calculated steps on ideal slabs, and no forecast of whether or where a film grows, even where the methods agree. A rule that we built on such steps called 22 of 50 published cases of selective deposition rightly (44%), where always saying “no selectivity” gets 25. What follows comes from the same states as the rates above. The precursor's uptake is how often an empty site gains it for at least a second. Where the bound molecule stays that long, every collision is assumed to count, less any that a calculated saddle before that state turns back. Otherwise it's the collisions times the chance of its likeliest reaction that leaves its central atom there. It has a range where a product can fall back or carry that atom off, or where the whole molecule, if it ignored its neighbours, would fill most sites but leaves within a second, as the further step that uses that state up takes a second or no time. Where r²SCAN+rVV10 has a by-product leave within that second, its calculated exit is the further step, and gives no range.", "log10_of_the_precursor's_uptake_on_TaN(100)_over_that_on_SiO₂": {"r²SCAN+rVV10": [0.0, 0.0, 0.0], "rev-vdW-DF2": [0.0, 0.0, 0.0], "optB88-vdW": [0.0, 0.0, 0.0], "spread": [0.0, 0.0, 0.0]}, "at_250_C": "By r²SCAN+rVV10, on TaN(100) the precursor binds by 3.8 eV and stays, and is assumed to be taken up at every collision, which is an upper limit, as any barrier on its way in is left out. On TaN(100) the face has to rearrange to reach its bound state. On SiO₂ the precursor is taken up by reacting (O–H* + HfCp(NMe₂)₃ → O–Hf(C₅H₅)(NMe₂)₂* + HNMe₂), at about 10^4 s⁻¹. Its calculated uptake is within tenfold on the two by all 3 methods. It's over 1 s⁻¹ on both by all 3 methods."}, "run_times": {"about": "Measured hours of all the calculations that this pair draws on, most of which other records share. A card is a GPU.", "programs": ["dft", "dft", "PET-MAD-S 1.6.0", "dft-python", "simple-dftd3 1.7"], "r²SCAN+rVV10": {"core_hours": 2329.57, "card_hours": 0.39}, "rev-vdW-DF2": {"core_hours": 52.01}, "optB88-vdW": {"core_hours": 43.04}, "HSE06-D3(BJ)": {"core_hours": 2.48, "card_hours": 0.08}, "ωB97M-V": {"core_hours": 16.42, "card_hours": 0.17}, "searches, and other runs": {"core_hours": 285.19, "card_hours": 0.08}}}